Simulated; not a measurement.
{"formula": "CdZnS2", "space_group": "P-4m2", "property": "point defect", "of": {"defect": "Cd on Zn's site"}, "method": {"name": "HSE06 supercell at one k-point, with the atoms held where r²SCAN left them after a search in PBEsol, and corrected for its size", "program": "VASP 6.6.1, with our DFT code for the band gap and the permittivities, and pydefect 0.10.1 for the correction", "known_error": "This sort of defect wasn't checked systematically, but donors' levels deeper than 0.1 eV were 0.3 eV from measured ones on average, and anion vacancies' 0.5 eV."}, "notes": ["Charges from +2 to −2 were calculated, in a supercell of 48 atoms whose images lie 10.5 Å apart. There, at one k-point, VASP relaxed 14 defect structures with PBEsol, and then, with r²SCAN, the best at each charge that the defect held. A relaxation stops, often at its first step in the second functional, once it is predicted to gain under 4 meV more in the first or 8 meV in the second, and that gain is counted. One that runs out of steps may have up to 50 meV left. The size correction (after Kumagai and Oba) uses a static permittivity of 8.8 to 9.1 by axis.", "VASP then ran HSE06 on one of the defect's structures and on the perfect cell, with the atoms held. Those are the states that were stable in r²SCAN or might become so, and the hybrid hasn't tested any other charge. The valence-band top is the perfect cell's highest level, moved by r²SCAN's step from its k-point to the true top, and the gap of 2.5 eV is HSE06's by our DFT code.", "An electron that might trap itself beside it wasn't sought. Only the nearest neighbours are listed, so longer bonds may be left out.", "The remaining notes are on the crystal's structure and ground state.", "The gap in r²SCAN is typically 20 to 30% too narrow, by our tests."], "caution": "Some of these results are doubtful; see the notes after them.", "structure": {"cell": {"a": 3.953, "c": 5.709}, "sites": [["Cd", "1a", 0, 0, 0], ["Zn", "1c", 0.5, 0.5, 0.5], ["S", "2g", 0, 0.5, 0.276]], "relaxed_in": "r²SCAN", "starting_structure": "a calculated one from the Materials Project"}, "values": {"host_band_gap_eV": 2.54, "stable_charges": [0], "transition_levels": []}, "ground_state": {"method": "r²SCAN", "program": "our DFT code", "energy_above_hull_meV_per_atom": 20, "magnetic_order": "none"}, "notes_on_the_results": {"notes": ["The defect is neutral at every Fermi level, with no level found in the gap. No positive state was found to be stable in the gap. No negative state was found to be stable in the gap.", "Counting from the valence-band top, the study from r²SCAN's energies, in the same gap, has no level in the gap.", "At a charge of 0, it has 4 S at 2.52 Å, where Zn had 4 S at 2.35 Å.", "HSE06 often makes so wide a gap too narrow, by a few tenths of an eV or, in the widest, by over 2 eV, so levels may lie further from one edge or both than is given, and one just inside the true gap may be missed.", "The remaining notes are on the crystal's structure and ground state.", "Another structure of this formula, one built by analogy in space group I-42d, lies 12 meV per atom below the crystal."]}, "run_times": {"this_property": ["Our DFT code, r²SCAN single point (4 atoms, 96 k-points): 2 s on 4 vCPUs (Intel Xeon).", "Our DFT code, HSE06 single point (4 atoms, 108 k-points): 6 s on 16 vCPUs (Intel Xeon).", "Our DFT code, r²SCAN single point with band energies (4 atoms, 216 k-points, bands at 4 k-points): 4 s on 4 vCPUs (Intel Xeon).", "Our DFT code, r²SCAN DFPT Γ-point phonons, permittivity and Born charges with their ground state (4 atoms, 150 k-points, 600-point k-mesh for the field's response in a reduced basis): 1.7 min on 4 vCPUs (Intel Xeon).", "pydefect, finite-size charge corrections, 15 runs: 2 to 3 s each on 4 vCPUs, summing to 39 s.", "Its runs, timed or not, include those on the perfect crystal, and the semilocal search for the defect's structures."]}}